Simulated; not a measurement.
{"formula": "Na5LuMo4O16", "space_group": "I4_1/a", "property": "relaxed structure and formation energy", "method": {"name": "r²SCAN", "program": "dft", "known_error": "On oxides and halides in our tests, it missed measured formation enthalpies by 0.07 eV per atom and volumes by 1% on average. Its competing phases and elements may have used any of our builds. Put on one zero, their energies agreed within 0.13 meV per atom in nine of ten, but about one magnetic run in fifty ended in another state."}, "notes": ["A learned potential took the relaxation's first steps, and DFT finished it. No distortion of lower symmetry was looked for, except any that an order of spins or orbitals brings, so the crystal may be unstable against one.", "The hull is built from a list of measured and predicted phases of these elements, in the same method. Most of those were relaxed by a learned potential and then loosely by DFT, which in a few left the potential's cell as it was.", "In our tests the cohesive energies of 22 transition metals missed by 0.4 eV per atom on average, and a compound carries its elements' errors in proportion.", "A label such as Na1 counts that element's sites, in the structure's order.", "The formation energy is relative to bcc Na, hcp Lu (ferromagnetic in r²SCAN, unlike the real metal; the moments lower that metal by about 25 meV per Lu atom), bcc Mo and O₂ molecules.", "Our list of phases has no other structure of this formula, so none was compared.", "In a wide-gap oxide of Ti, V, Nb, Ta, Mo or W, the gap in r²SCAN is typically 0 to 15% below the measured edge of absorption, by our tests."], "structure": {"origin_choice": 2, "cell": {"a": 11.32, "c": 11.279}, "sites": [["Na", "4a", 0, 0.25, 0.125], ["Na", "16f", 0.1196, 0.0454, 0.8445], ["Lu", "4b", 0, 0.25, 0.625], ["Mo", "16f", 0.0924, 0.0676, 0.3646], ["O", "16f", 0.0311, 0.3976, 0.2756], ["O", "16f", 0.061, 0.3619, 0.7867], ["O", "16f", 0.0812, 0.4271, 0.5605], ["O", "16f", 0.1803, 0.4655, 0.9785]], "relaxed_in": "r²SCAN", "before_relaxation": {"source": "a measured one from the Crystallography Open Database", "space_group": "I4_1/a", "origin_choice": 2, "cell": {"a": 11.323, "c": 11.385}, "sites": [["Na", "4a", 0, 0.25, 0.125], ["Na", "16f", 0.119, 0.0453, 0.8448], ["Lu", "4b", 0, 0.25, 0.625], ["Mo", "16f", 0.0928, 0.0684, 0.3646], ["O", "16f", 0.0307, 0.3985, 0.2767], ["O", "16f", 0.0621, 0.3609, 0.786], ["O", "16f", 0.0834, 0.4284, 0.5621], ["O", "16f", 0.1769, 0.4653, 0.9772]]}}, "values": {"formation_energy_eV_per_atom": -2.408, "energy_above_hull_meV_per_atom": 0, "cohesive_energy_eV_per_atom": 5.4, "band_gap_eV": 4.2, "gap_is_direct": true, "least_direct_gap_eV": 4.2, "density_g_per_cm3": 4.27, "volume_Å3_per_atom": 13.9, "magnetic_order": "none", "dimensions_of_bonding": 3, "is_polar": false, "nearest_neighbours_Å": {"Mo–O": 1.74, "Na–O": 2.3, "Lu–O": 2.32}, "neighbours": {"Na1": "4 O at 2.41 Å [NaO₄ tetrahedron, angles 90 to 120°]", "Na2": "6 O at 2.30 to 2.47 Å", "Lu": "8 O (4 at 2.32 and 4 at 2.33 Å) [LuO₈ triangular dodecahedron]", "Mo": "4 O at 1.74 to 1.81 Å [MoO₄ tetrahedron, angles 105 to 114°]", "O1": "1 Mo at 1.77 Å and 3 Na (1 at 2.37, 1 at 2.41 and 1 at 2.47 Å)", "O2 and O3": "1 Mo at 1.78 to 1.81 Å, 1 Lu at 2.32 to 2.33 Å and 1 Na at 2.33 to 2.39 Å", "O4": "1 Mo at 1.74 Å and 2 Na at 2.30 and 2.42 Å"}, "shortest_distances_of_other_pairs_Å": {"Na–Mo": 3.47, "Na–Na": 3.58, "Na–Lu": 3.65, "Lu–Mo": 3.74, "Mo–Mo": 3.93}, "lowest_mixture_of_other_formulas": [{"formula": "Na2MoO4", "space_group": "Fd-3m", "share_of_atoms": 0.538, "formation_energy_eV_per_atom": -2.239, "structure_is_from": "the Materials Project"}, {"formula": "NaLuMo2O8", "space_group": "I-4", "share_of_atoms": 0.462, "formation_energy_eV_per_atom": -2.595, "structure_is_by_analogy": true}], "energy_above_that_mixture_meV_per_atom": -5}, "measured": ["Measured at an unlisted temperature: a = 11.323 Å and c = 11.385 Å (Kristallografiya 25, 254, 1980; COD 1529837). The relaxed volume is 1.0% smaller. In the measured cell, the relaxed fractional coordinates put every atom within 0.05 Å of its measured place.", "Measured: volume 14.04 Å³/atom (diffraction)."], "notes_on_the_results": {"notes": ["Through its 4 O, Na1 shares corners with 8 Na (Na–O–Na 99 to 116°) and 4 Mo. Through its 6 O, Na2 shares edges with 2 Na and 1 Lu, and corners with 2 Na (Na–O–Na 99 to 116°) and 6 Mo. Through its 8 O, Lu shares edges with 4 Na, and corners with 8 Mo. Through its 4 O, Mo shares corners with 7 Na and 2 Lu.", "The relaxed crystal is itself among the listed phases, one from the Materials Project, and the Materials Project or the COD lists a sample in its space group.", "No moments survive from a start with parallel spins.", "The band gap is direct, at Γ."]}, "run_times": {"relaxation_and_ground_state": ["The learned potential PET-MAD, first guess at the structure, which DFT may not use (52 atoms): 14 s on 4 vCPUs (AMD EPYC).", "r²SCAN single point, 2 runs (52 atoms): 17 s (16 k-points, spin-polarised) and 18 s (4×4×4 k-mesh) on 16 vCPUs (AMD EPYC).", "r²SCAN relaxation (52 atoms, 16 k-points, 4 steps): 9 s on 16 vCPUs (AMD EPYC).", "r²SCAN single point with band energies, 2 runs (52 atoms, 16 k-points): 13 s (bands at 3 k-points) and 23 s (bands at 33 k-points) on 16 vCPUs.", "Together these used 22 vCPU-minutes."]}}